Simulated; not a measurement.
{"formula": "NaW2O2Cl6", "space_group": "Imm2", "property": "orbital make-up of the electronic states", "method": {"name": "r²SCAN+U+rVV10 (U = 3 eV on W), with Löwdin's projections of the states", "program": "our DFT code", "known_error": "In our tests on eleven compounds of Cr to Ni, VASP's U, which acts on other orbitals than our DFT code's, gave the d states 1 to 9 points more of the valence edge, in one made the lowest empty state another band's, and moved the d states' centre up by up to 0.4 eV and the anion's p down by up to 0.6 in the five where those were compared, while another choice of orbitals often changes a share by 10 to 60% of itself."}, "notes": ["Our DFT code projects the states on free atoms' orbitals, made orthogonal by Löwdin's method, and our own script averages over energy, so counts and shares are approximate.", "A shell's centre is the mean energy of the middle 80% of its filled states, over all its element's atoms, and its marks are the means around their 10% and 90% points. Its count includes its share of the bonds, so a formally empty shell has one too.", "What a shell has below the lowest energy that is counted, as in the 2s bands of N, O and F, is left out, so its count can be short.", "Energies are from the Fermi level, and states are counted down to −12 eV. A shell may have gaps between its marks, so its centre is a mean and needn't be a level. Weight in a distant band can pull a mark far out, and the centre too.", "The U lowers the filled states of the shell that it acts on and raises the empty ones, so these figures depend on its size.", "Densities of states are of both spins, and are converged to about 5%, except beside narrow peaks and in dips. Those at the Fermi level are averaged over about 0.1 eV, so beside a steep edge they take in its tail.", "The rest of the states lies in shells that aren't named, such as most elements' outer s, or in no orbital, as between the atoms. Most metals' empty p shells aren't projected on, so their neighbours' counts and shares take in part of that weight.", "These states are calculated without spin–orbit coupling, which would split W 5d.", "The remaining notes are on the crystal's structure and ground state.", "The magnetic orders were compared without spin–orbit coupling, which is strong on W, and can change which is lowest.", "r²SCAN+U+rVV10 can choose the wrong magnetic order, or give one to a crystal that really has none.", "A U can give moments to a compound with one d electron that really has none, as it does the metal SrVO₃, and VO₂, whose ions really pair.", "With a U, an order of the d orbitals can distort a crystal far more than it really does."], "caution": "The crystal's structure or ground state is in some doubt; see the notes after the results.", "values": {"filled_shells": {"W 5d": {"electrons_per_atom": 3.6, "centre_eV": -4.87, "lower_mark_eV": -7.1, "upper_mark_eV": -1.1}, "O 2p": {"electrons_per_atom": 4.8, "centre_eV": -5.44, "lower_mark_eV": -8.0, "upper_mark_eV": -3.0}, "Cl 3p": {"electrons_per_atom": 5.4, "centre_eV": -3.84, "lower_mark_eV": -5.9, "upper_mark_eV": -2.4}}, "states_at_the_fermi_level_per_eV_per_atom": 0.072, "mean_states_per_eV_per_atom_in_ranges_from_the_fermi_level": {"−1.5 to 0 eV": 0.092, "−0.3 to 0 eV": 0.087, "0 to 0.3 eV": 0.092, "0 to 1.5 eV": 0.13}, "shares_at_the_fermi_level_percent": {"W 5d": 65, "O 2p": 17, "Cl 3p": 16, "the rest": 3}, "states_at_the_fermi_level_per_eV_per_atom_of_its_element": {"W 5d": 0.26, "O 2p": 0.067, "Cl 3p": 0.021}}, "structure": {"cell": {"a": 3.762, "b": 11.815, "c": 10.472}, "sites": [["Na", "2a", 0, 0, 0], ["W", "2b", 0, 0.5, 0.1656], ["W", "2b", 0, 0.5, 0.8192], ["O", "2a", 0, 0, 0.3235], ["O", "2a", 0, 0, 0.6517], ["Cl", "4d", 0, 0.3555, 0.9915], ["Cl", "4d", 0, 0.3607, 0.6558], ["Cl", "4d", 0, 0.3625, 0.3279]], "relaxed_in": "r²SCAN+U+rVV10 (U = 3 eV on W)", "starting_structure": "a calculated one, made by putting other elements into a structure from the Materials Project or the Crystallography Open Database and relaxing it with the learned potential PET-OMat"}, "ground_state": {"method": "r²SCAN+U+rVV10", "program": "our DFT code", "energy_above_hull_meV_per_atom": 17, "magnetic_order": "ferrimagnetic", "kind_of_order_is_decided_in_this_method": false}, "notes_on_the_results": {"notes": ["Within 1.5 eV of the Fermi level the density of states, per eV and atom and averaged over about 0.1 eV, is highest (0.43) at the lower end of that range. Unaveraged, it is under 0.002, as in a gap or a very light band, from about −1.39 to −1.04 eV.", "The remaining notes are on the crystal's structure and ground state.", "The crystal's relaxation began in space group C2/m with 11 atoms in the primitive cell, and didn't keep that symmetry.", "The electrons with a U may settle in several states, and this is the lowest that a search found in this cell.", "The ground state's Fermi level lies about 1.0 eV above a gap of about 0.4 eV, with 1 electron between them for every 11 atoms.", "A U works against bonds between atoms of Mo or W, and favours moments in their place. In this crystal, atoms of Mo or W have moments, and their polyhedra share edges or faces. Not all such neighbours really bond. But if these do, their moments, their couplings and the gap may be false, and a form with shorter bonds may be more stable. An oxide may also seem much more stable than it is: of 36 with such moments, the U lowered the energy above the hull in 28, and by over 100 meV per atom in 11.", "The crystal comes out as a metal with its U, which suits insulators: a U favours moments, and an order of charges or orbitals that would open a gap can be missed."]}, "run_times": {"this_property": ["Our DFT code, r²SCAN+U+rVV10 single point with density of states (11 atoms, 10×10×10 k-mesh, 19×19×19 k-mesh for the density of states, spin-polarised): 15 min on 16 vCPUs (Intel Xeon)."]}}